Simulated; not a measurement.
{"formula": "AgScSnSeS2", "space_group": "Cmcm", "property": "relaxed structure and formation energy", "method": {"name": "r²SCAN", "program": "dft", "known_error": "On compounds other than oxides and halides in our tests, it missed measured formation enthalpies by 0.06 eV per atom and volumes by 1.6% on average. Its competing phases and elements may have used any of our builds. Put on one zero, their energies agreed within 0.13 meV per atom in nine of ten, but about one magnetic run in fifty ended in another state."}, "notes": ["A learned potential took the relaxation's first steps, and DFT finished it. No distortion of lower symmetry was looked for, except any that an order of spins or orbitals brings, so the crystal may be unstable against one.", "The values with spin–orbit coupling rest on a further run, with no atom moved. All the others leave it out.", "The hull is built from a list of measured and predicted phases of these elements, in the same method. Most of those were relaxed by a learned potential and then loosely by DFT, which in a few left the potential's cell as it was.", "In our tests the cohesive energies of 22 transition metals missed by 0.4 eV per atom on average, and a compound carries its elements' errors in proportion.", "Our list of phases has no other structure of this formula, so none was compared.", "r²SCAN puts Cu's and Ag's filled d levels too high, so such a compound's gap is typically 0.6 to 1.1 eV too narrow, and can close."], "values": {"formation_energy_eV_per_atom": -1.023, "energy_above_hull_meV_per_atom": 88, "cohesive_energy_eV_per_atom": 4.12, "band_gap_eV": 0.94, "gap_is_direct": false, "least_direct_gap_eV": 1.65, "density_g_per_cm3": 4.93, "volume_Å3_per_atom": 23.27, "magnetic_order": "none", "formation_energy_with_spin_orbit_eV_per_atom": -1.019, "band_gap_with_spin_orbit_eV": 0.92, "least_direct_gap_with_spin_orbit_eV": 1.61, "dimensions_of_bonding": 3, "is_polar": false, "nearest_neighbours_Å": {"Ag–S": 2.44, "Sc–S": 2.6, "Sc–Se": 2.67, "Sn–Se": 2.72}, "neighbours": {"Ag": "2 S at 2.44 Å (160° apart), 2 Sn at 3.00 Å and 2 Se at 3.36 Å [AgS₂Se₂, all to one side, with angles of 69, 82 and 160°]", "Sc": "4 S at 2.60 Å and 2 Se at 2.67 Å [ScS₄Se₂ octahedron, angles 85 to 95°]", "Sn": "2 Se at 2.72 Å, 2 S at 2.91 Å and 2 Ag at 3.00 Å [SnSe₂S₂, all to one side, with angles of 79, 89 and 149°]", "Se": "2 Sc at 2.67 Å, 2 Sn at 2.72 Å and 2 Ag at 3.36 Å", "S": "1 Ag at 2.44 Å, 2 Sc at 2.60 Å and 1 Sn at 2.91 Å"}, "shortest_distances_of_other_pairs_Å": {"Ag–Ag": 3.82, "Sc–Sc": 3.82, "Sn–Sn": 3.82, "Ag–Sc": 3.89}, "lowest_mixture_of_other_formulas": [{"formula": "Sc2S3", "space_group": "Fddd", "share_of_atoms": 0.333, "formation_energy_eV_per_atom": -2.197, "structure_is_from": "the Materials Project"}, {"formula": "SnSe", "space_group": "Pnma", "share_of_atoms": 0.253, "formation_energy_eV_per_atom": -0.455, "structure_is_from": "the Materials Project"}, {"formula": "AgScSnS4", "space_group": "Imma", "share_of_atoms": 0.233, "formation_energy_eV_per_atom": -1.039, "structure_is_from": "Alexandria"}, {"formula": "Ag8SnSe6", "space_group": "Pmn2_1", "share_of_atoms": 0.1, "formation_energy_eV_per_atom": -0.212, "structure_is_from": "the Materials Project"}, {"formula": "Ag", "share_of_atoms": 0.08}], "energy_above_that_mixture_meV_per_atom": 88}, "structure": {"cell": {"a": 3.821, "b": 14.02, "c": 10.424}, "sites": [["Ag", "4c", 0, 0.3455, 0.25], ["Sc", "4a", 0, 0, 0], ["Sn", "4c", 0, 0.6809, 0.25], ["Se", "4c", 0, 0.0429, 0.25], ["S", "8f", 0, 0.375, 0.0193]], "relaxed_in": "r²SCAN", "before_relaxation": {"source": "a calculated one from the Open Quantum Materials Database", "space_group": "Cmcm", "cell": {"a": 3.841, "b": 14.15, "c": 10.457}, "sites": [["Ag", "4c", 0, 0.3463, 0.25], ["Sc", "4a", 0, 0, 0], ["Sn", "4c", 0, 0.6815, 0.25], ["Se", "4c", 0, 0.0425, 0.25], ["S", "8f", 0, 0.3758, 0.0192]]}}, "notes_on_the_results": {"notes": ["Through its 2 Se and 2 S, Ag shares edges with 4 Sc and 1 Sn, and corners with 2 Ag (Ag–Se–Ag 69°) and 4 Sn. Through its 2 Se and 4 S, Sc shares edges with 4 Ag, 2 Sc and 4 Sn, and corners with 2 Sc (Sc–Se–Sc 154°). Through its 2 Se and 2 S, Sn shares edges with 1 Ag and 4 Sc, and corners with 4 Ag and 2 Sn (Sn–Se–Sn 89°).", "The formation energy is relative to fcc Ag, hcp Sc (ferromagnetic in r²SCAN, unlike the real metal; the moments lower that metal by about 40 meV per Sc atom), grey Sn, trigonal Se and orthorhombic S₈.", "No moments survive from a start with parallel spins.", "The band gap is indirect, from Γ to a point near k = (0.5, 0.5, 0.46). The least direct gap lies at a point near k = (0.33, 0.94, 0.38). Here k is in the reciprocal axes of the conventional cell."]}, "run_times": {"relaxation_and_ground_state": ["The learned potential PET-MAD, first guess at the structure, which DFT may not use (12 atoms): 14 s on 4 vCPUs (AMD EPYC).", "r²SCAN single point, 3 runs (12 atoms): from 13 s (81 k-points) to 18 s (48 k-points, spin-polarised) on 4 vCPUs (AMD EPYC), summing to 47 s.", "r²SCAN relaxation (12 atoms, 48 k-points, 6 steps): 24 s on 4 vCPUs (AMD EPYC).", "r²SCAN single point with band energies (12 atoms, 96 k-points, bands at 100 k-points): 11 s on 16 vCPUs (AMD EPYC).", "r²SCAN single point with band energies, 2 runs (12 atoms, 96 k-points): 17 s (bands at 19 k-points) and 20 s (bands at 29 k-points) on 4 vCPUs (AMD EPYC).", "r²SCAN+SOC single point with band energies (12 atoms, 81 k-points, bands at 13 k-points): 15 s on 16 vCPUs (AMD EPYC).", "Together these used 15 vCPU-minutes."]}}